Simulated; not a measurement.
{"formula": "Ti5Pt4Au", "space_group": "P4/mmm", "property": "electric field gradients and quadrupole couplings", "method": {"name": "r²SCAN", "program": "dft", "known_error": "These runs use the DFT code's usual PAW data, as the ground state did."}, "notes": ["The gradients are for atoms at rest. Vzz is the tensor's principal value of largest size. A coupling is the size of eQVzz/h, for the isotope's tabulated quadrupole moment Q (Stone, IAEA, INDC(NDS)-0833, 2021). A site's number counts its element's sites in the structure's order.", "Spin–orbit coupling is left out, which can move the gradients at and beside Pt and Au. In our tests it moved some heavy elements' by next to nothing, and Bi's in Bi₂Se₃ by over half.", "The gradients are those of the magnetic state, whose order, uneven filling of the orbitals or slight distortion can give a site a gradient or an asymmetry that the structure's symmetry forbids. Where it makes a site's atoms differ, the largest is given. An NQR line leaves out the hyperfine field of that order, which would split it.", "The remaining notes are on the crystal's structure and ground state.", "r²SCAN can give a metal moments that are too large, or that the real one lacks, and can choose the wrong order."], "caution": "Some of these results are doubtful; see the notes after them.", "values": {"sites": {"Ti1": {"Vzz_1e21_V_per_m2": 0.76, "asymmetry": 0.0, "isotope": "49Ti", "quadrupole_coupling_size_MHz": 4.56, "highest_NQR_line_MHz": 0.977}, "Ti2": {"Vzz_1e21_V_per_m2": 0.56, "asymmetry": 0.0, "isotope": "49Ti", "quadrupole_coupling_size_MHz": 3.37, "highest_NQR_line_MHz": 0.722}, "Ti3": {"Vzz_1e21_V_per_m2": 1.41, "asymmetry": 0.0, "isotope": "49Ti", "quadrupole_coupling_size_MHz": 8.4, "highest_NQR_line_MHz": 1.8}, "Pt1": {"Vzz_1e21_V_per_m2": -6.79, "asymmetry": 0.0}, "Pt2": {"Vzz_1e21_V_per_m2": -9.25, "asymmetry": 0.0}, "Au": {"Vzz_1e21_V_per_m2": -17.8, "asymmetry": 0.0, "Vzz_axis": "along c", "isotope": "197Au", "quadrupole_coupling_size_MHz": 235, "highest_NQR_line_MHz": 118}}}, "structure": {"cell": {"a": 2.829, "c": 19.555}, "sites": [["Ti", "1a", 0, 0, 0], ["Ti", "2g", 0, 0, 0.1975], ["Ti", "2g", 0, 0, 0.3941], ["Pt", "2h", 0.5, 0.5, 0.0985], ["Pt", "2h", 0.5, 0.5, 0.2964], ["Au", "1d", 0.5, 0.5, 0.5]], "relaxed_in": "r²SCAN", "starting_structure": "a calculated one from the Alexandria database"}, "ground_state": {"method": "r²SCAN", "program": "dft", "energy_above_hull_meV_per_atom": 27, "magnetic_order": "antiferromagnetic", "kind_of_order_is_decided_in_this_method": false}, "notes_on_the_results": {"notes": ["At Au, a coarser mesh of k-points changes the gradient by 6%.", "By Löwdin's projections in the DFT code, Au's d orbitals hold 9.58 electrons, and dxy + dx²−y² − (dxz + dyz)/2 − dz² is +0.03, with z along the axis of Vzz. These counts move charge from anions to cations, so they compare only between sites with like neighbours, and to about 0.03 electron. A positive imbalance makes Vzz more positive, but uneven p orbitals, which aren't counted, often outweigh it.", "The gradient at Pt1 and Pt2 is what is left of large parts that cancel.", "The gradient at Au is less sure than the known error says. Those of linear gold(I) were 11 to 38% too small, and those of square-planar gold(III) up to 1.9 mm/s off, most of all where the measured one is near zero.", "At Ti1, Ti2, Ti3, Pt1 and Pt2, a coarser mesh of k-points may change the gradient by up to a quarter, or by 0.04 × 10²¹ V/m² where it is small.", "We haven't compared a gradient at Pt1 and Pt2 with measurement, so the known error doesn't cover it.", "The remaining notes are on the crystal's structure and ground state.", "The magnetic order is undecided, since the lowest states are too close to rank with confidence."]}, "run_times": {"this_property": ["r²SCAN single point with electric field gradients (20 atoms, 648 k-points, spin-polarised): 5.6 min on 16 vCPUs (Intel Xeon).", "r²SCAN single point with electric field gradients on a coarser k-mesh as a check (20 atoms, 288 k-points, spin-polarised): 2.9 min on 4 vCPUs (Intel Xeon).", "r²SCAN single point (20 atoms, 338 k-points, spin-polarised): 1.7 min on 16 vCPUs (Intel Xeon).", "Together these used 2.2 vCPU-hours."]}}